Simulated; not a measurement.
{"formula": "Cu2CdGeTe2S2", "space_group": "C2", "property": "self-trapping of a carrier as a small polaron", "of": {"carrier": "electron"}, "method": {"name": "r²SCAN supercell at one k-point, searched from several distortions in PBEsol, with the carrier's self-interaction avoided by taking its energy from an orbital of the distorted, neutral cell and its forces from a run with a twentieth of it", "program": "VASP 6.6.1, with our DFT code for the permittivities", "known_error": "In 34 cases in oxides and halides, of which only three were free holes, it agreed with measurement on whether a carrier traps itself."}, "notes": ["A starting distortion around a single atom was calculated for Ge and Cu, and for no other element.", "Only a few of the crystal's bonds and sites were distorted, so a trap elsewhere isn't ruled out.", "The values leave out spin–orbit coupling.", "The remaining notes are on the crystal's structure and ground state.", "r²SCAN puts Cu's and Ag's filled d levels too high, so such a compound's gap is typically 0.6 to 1.1 eV too narrow, and can close."], "values": {"trapping_energy_eV": 0.0}, "structure": {"cell": {"a": 12.505, "b": 5.831, "c": 5.839, "beta": 116.08}, "sites": [["Cu", "4c", 0.2502, 0, 0.3031], ["Cd", "2a", 0, 0.479, 0], ["Ge", "2b", 0, 0.0397, 0.5], ["Te", "4c", 0.142, 0.7794, 0.8721], ["S", "4c", 0.1306, 0.2427, 0.3984]], "relaxed_in": "r²SCAN", "starting_structure": "a calculated one from the Open Quantum Materials Database"}, "ground_state": {"method": "r²SCAN", "program": "our DFT code", "energy_above_hull_meV_per_atom": 41, "magnetic_order": "none"}, "notes_on_the_results": {"notes": ["The supercell has 48 atoms, and its images lie 10.8 Å apart. In that cell, at one mean-value k-point, away from Γ, VASP relaxed two starting distortions with PBEsol, in which none bound the electron, and then the likeliest of them with r²SCAN. In r²SCAN, at that k-point, the undistorted cell's lowest empty orbital is 33% on Te, 27% on Ge, 24% on S, 10% on Cu and 5% on Cd, counting only what lies within spheres about the atoms, which would miss much of it if it is s-like.", "No self-trapped electron was found. From the likeliest starting structure it spread too far to count as localised in both functionals, even when the forces that it exerts on the atoms were artificially increased. So the trapping energy is given as 0. A large polaron, wider than the cell, isn't ruled out."]}, "run_times": {"this_property": ["Our DFT code, r²SCAN single point (8 atoms, 48 k-points): 9 s on 4 vCPUs (AMD EPYC).", "Our DFT code, r²SCAN DFPT permittivity and Born charges with their ground state (8 atoms, 48 k-points): 2.9 min on 16 vCPUs (AMD EPYC).", "Our DFT code, r²SCAN DFPT Γ-point phonons with their ground state (8 atoms, 48 k-points): 14 min on 16 vCPUs (AMD EPYC).", "pydefect, finite-size charge corrections: 2 s on 4 vCPUs (AMD EPYC)."]}}